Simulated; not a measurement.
{"formula": "Pb0.233Sc0.767Se", "space_group": "Imm2", "property": "random alloy", "of": {"alloy": "Pb1-xScxSe", "x": 0.767}, "method": {"name": "r²SCAN+rVV10 on a special quasirandom cell of 60 atoms, at 0 K and without the entropy of mixing", "program": "The DFT code, and icet 4.0 for the arrangement", "known_error": "We have no test on such alloys, and in our tests on eight alloys of two metals, the mixing energy missed the measured or fitted one by 17 meV per atom on average, and by 48 in Cu–Au."}, "notes": ["Those differ slightly, which adds to the error of any difference between the runs, and can by itself fail a check.", "Pb and Sc differ by an odd number of valence electrons. The cell has no spin and no defect to compensate that, where a real alloy may trap or compensate its carriers.", "Neither end member was found to have moments, and the cell was calculated without spin.", "The distances are means over each shared site's 2 nearest atoms in the structure that is given, and leave out any bond that the cell has formed since.", "Our list of phases has no other structure of this formula, so none was compared."], "caution": "Some of these results are doubtful; see the notes after them.", "values": {"mixing_energy_meV_per_atom": 4.7, "interaction_parameter_eV_per_shared_site": 0.052, "formation_energy_eV_per_atom": -1.557, "density_g_per_cm3": 5.48, "volume_Å3_per_atom": 24.5, "volume_above_vegards_law_percent": 18.7, "mean_lengths_of_the_given_structures_bonds_Å": {"Pb–Se": 4.76, "Sc–Se": 4.23}}, "structure": {"cell": {"a": 4.195, "b": 4.195, "c": 5.933}, "sites": [[{"Pb": 0.233, "Sc": 0.767}, "2a", 0, 0, 0], ["Se", "2b", 0, 0.5, 0.125]], "relaxed_in": "r²SCAN+rVV10", "starting_structure": "one between the relaxed PbSe and ScSe, both begun in the structure of PbSe, which is a measured one from the Crystallography Open Database"}, "ground_state": {"method": "r²SCAN+rVV10", "program": "dft", "energy_above_hull_meV_per_atom": 189}, "notes_on_the_results": {"notes": ["The cell didn't keep the structure that is given, since its atoms moved up to 3.8 Å from their sites and it was strained by 18%, so its values are those of a distorted form.", "The cell has no gap in r²SCAN+rVV10, so HSE06 wasn't run.", "Among measured and predicted phases the hull is of Sc3Se4 (C2/m), Sc5Se6 (C2/m) and Pb, and lies 184 meV per atom below the end members in this structure, from which the mixing energy is taken.", "The mixing energy takes the end members on the cell's own k-points, and would be 4.5 meV per atom with them on their usual meshes. In our tests on small cells of metals, the k-points left errors of up to 4 meV per atom in the mixing energy.", "The structure is the supercell's average, in PbSe's symmetry, and the atoms lie up to 3.80 Å from its sites. A learned potential took the relaxation's first steps, and DFT finished it.", "The formation energy is relative to fcc Pb, hcp Sc (ferromagnetic in r²SCAN+rVV10, unlike the real metal; the moments lower it by about 40 meV per atom) and trigonal Se."]}, "run_times": {"this_property": ["r²SCAN+rVV10 single point, 13 runs: from 3 s (2 atoms, 6×6×6 k-mesh, spin-polarised) to 24 s (2 atoms, 1,800 k-points) on 4 vCPUs (AMD EPYC), summing to 1.7 min.", "r²SCAN+rVV10 single point (60 atoms, 60 k-points): 2.9 min on 16 vCPUs (AMD EPYC).", "r²SCAN+rVV10 relaxation, 7 runs (2 atoms): from 7 s (1,024 k-points, spin-polarised, 2 steps) to 12 s (8×8×8 k-mesh, spin-polarised, 8 steps) on 4 vCPUs (AMD EPYC), summing to 61 s.", "r²SCAN+rVV10 relaxation (60 atoms, 36 k-points, 8 steps): 8.2 min on 16 vCPUs (AMD EPYC).", "r²SCAN+rVV10 single point with band energies, 3 runs (2 atoms): from 3 s (7×7×7 k-mesh, bands at 73 k-points) to 6 s (10×10×10 k-mesh, bands at 177 k-points) on 4 vCPUs, summing to 12 s.", "r²SCAN+rVV10+SOC single point with band energies (2 atoms, 6×6×6 k-mesh, bands at 6 k-points): 4 s on 4 vCPUs (AMD EPYC 9R45).", "The learned potential PET-MAD, first guess at the structure, which DFT may not use (2 atoms): 12 s on 4 vCPUs (AMD EPYC).", "r²SCAN+rVV10 single point (2 atoms, 5×5×5 k-mesh, spin-polarised): 7 s on 4 vCPUs (AMD EPYC).", "The learned potential PET-MAD, relaxations of the shaken end members, with the choice of their supercell (60 atoms): 42 s on 4 vCPUs (AMD EPYC).", "icet and the learned potential PET-MAD, search for a special quasirandom structure, and its relaxation to start DFT from (60 atoms): 2.5 min on 4 vCPUs (AMD EPYC).", "r²SCAN+rVV10 relaxation, unconverged, 3 runs (60 atoms, 36 k-points): from 7.7 min (6 steps) to 9.9 min (7 steps) on 16 vCPUs (AMD EPYC), summing to 26 min.", "Together these used 10 vCPU-hours.", "Of these, the runs added for a random alloy's supercell (methods run: r²SCAN+rVV10, a learned potential) used 10 vCPU-hours.", "A calculation may also rest on runs that weren't added for it.", "Its runs, timed or not, include those on its pure end members."]}}